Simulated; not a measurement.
{"film": "amorphous In₂O₃", "defect": "one added Cl", "series": "Added Cl atoms in amorphous In₂O₃, from site to site", "method": "Plane-wave PAW DFT in our DFT code, at the one k-point (¼, ¼, ¼) and at the film's own fixed lattice. r²SCAN found the structures, with the middle of a smooth cutoff at 330 eV in the searches and then at 540 eV. HSE06, DD-PBE0 and HISS are single points at those structures, at 510 eV. DD-PBE0 has 1/ε∞ = 0.243 of exact exchange, by the film's calculated ε∞, and HISS is a double range-separated hybrid. An even number of electrons was relaxed without spin, and then tested for a lower magnetic state in r²SCAN, but not in the hybrids. \"HSE06, relaxed\" is no single point, but has each structure converged again in HSE06. At each charge DFT relaxed starting structures about the site. Where a first round of those gave a form of the wanted sort, with an even number of electrons, a learned potential proposed more. The lowest form of that sort was taken, which needn't be the lowest in the cell. Where hops were searched, it then settled, step by step, into any lower minimum that it reaches with its charge kept, either over less than 0.2 eV or, if that minimum is no hop away, by a way no higher than its lowest hop. The film wasn't annealed about it. Only the ion Cl⁻ was searched, between the film's atoms or in the place of an O that it pushes out. The first starts lay within about 3.5 Å of the chosen O, and were followed wherever they relaxed to. A formation energy has the Fermi level at the same method's conduction edge, counts Cl from ½Cl₂ at rest, and has Kumagai and Oba's correction for a charge's images. The edges are from a 2×2×2 mesh through Γ. Electrons that spread over more than a quarter of the atoms are the band's, and give no value. Atoms' charges and spins, lengths and harmonic wavenumbers are r²SCAN's, the last with all but the defect's own atoms held. A free energy adds the ideal gases, those atoms' modes and an O₂'s spin states, less the chosen O's three modes for each O of the film that those atoms include or replace, and no other change in the film's vibrations or edges. To see whether the glass itself had relaxed, each of r²SCAN's forms was undone and relaxed, which can miss a gain. A form one hop away wasn't, and may include one. It's the end of a hop that was recorded, and others may end lower. In, Ga and Zn count as bonded to O, F or N within 2.65, 2.35 and 2.5 Å, and to Cl within 0.35 more. Two anions are bonded within 2.1 Å, or 2.3 with Cl. A metal's count of O leaves out an added O₂. Its bond to O is broken or made if it passes that length by 0.15 Å on both sides. Coordinates are in Å from the middle of the defect's anions, or from the O that has most of a lone hole, as are a form's distances to the chosen site and to other forms. The film's change leaves out any atom that is added or taken out, with its bonds.", "film's_making": "The film is modelled by 7 cubic, periodic and stoichiometric cells of 180 atoms, with no surface and no hydrogen of their own. A learned potential cooled each from a melt, at 30 K/ps from 1,900 to 700 K, at no pressure. Most compositions were cooled more slowly, but those like this one then tend to crystallise. 5 more of this film's cells were dropped for beginning to crystallise. r²SCAN relaxed the cells to zero pressure, though a cube keeps a shear stress of about 1 GPa, and aged them: it put a vacancy (neutral, and +2) or a proton at each O, or a hydride beside each metal atom, relaxed, undid that and relaxed again, and kept any form that was over 0.04 eV lower with no O–O or metal–metal bond. A wider search can still find lower ones. A sputtered or ALD film isn't made so, and its structure may differ.", "known_errors": "At 30 sites of ten such defects in three compositions, r²SCAN's search was repeated with up to twice the starts and other random shakes. Of their 55 forms, 51 kept their energy within 0.05 eV. The other four differed by 0.3 to 0.5 eV (20 to 35% of r²SCAN's mean gap), two each way, so a search can miss a lower form. In cells four times as large, relaxed again in r²SCAN at the lower cutoff and with no new search, 55 formation energies moved by 0.13 eV, and 39 levels by 0.12 (root mean squares; both about 9% of that gap). Those of charged added O, of two holes and of two trapped electrons moved by up to 0.5. At the same structures, 16 r²SCAN levels differed in VASP by 0.04 eV, and 47 formation energies by 0.08 (root mean squares; 3 and 6% of that gap).", "lab_check": "No energy or level of this defect in an amorphous film was compared with a measurement, so those and their trends with composition are unchecked. In crystals, the enthalpies of making ZnCl₂, GaCl₃ and InCl₃ from their metals' oxides and Cl₂, with O₂ given off, were compared with measured ones, at 298 K and with r²SCAN's harmonic modes. HSE06's were 0.06 eV off for each Cl (a root mean square; 25% of these small enthalpies), within our bar of 0.2 eV, r²SCAN's 28%, DD-PBE0's 24% and HISS's 9%. HSE06's changes between metals were off by 12% of the measured changes, within our bar of 50%. None has dispersion, which would lower these open crystals, so errors may cancel there. HSE06's gap of amorphous InGaZnO₄ is 21% under measured ones, and DD-PBE0's and HISS's are 8 to 9% over.", "cell": {"atoms": "In72 O108", "side_Å": 13.43, "film's_density_g/cm³": 6.77}, "site": "cell 5, site 174, an O that was chosen at random, apart from its cell's others", "cell's_gap_eV": {"r²SCAN": 1.09, "HSE06": 1.99, "DD-PBE0": 2.61, "HISS": 2.88, "HSE06, relaxed": 2.06}, "calculated_static_permittivity_in_the_correction": 15.9, "charges": [{"charge": "−1", "starting_structures": "45", "it_is": "a chloride ion", "its_anions": [{"atom": "Cl", "its_metals_(and_how_many_O_each_has)": "In at 2.67 Å (4 O), In at 2.84 Å (5 O), In at 2.87 Å (5 O), In at 2.88 Å (6 O)", "Bader_charge_e": -0.71}], "from_the_chosen_site_Å": 4.45, "film's_change": {"furthest_move": "O by 0.90 Å", "move_over_0.5_Å": "1 O", "bonds_broken": "1 In–O", "bonds_made": "1 In–O"}, "atoms_within_3.5_Å_xyz": "Cl 0.00 0.00 0.00; In -1.95 0.91 -1.58; O 2.25 -1.11 1.27; O -2.16 1.79 0.43; In -1.27 -2.50 -0.48; In 2.75 0.77 0.32; In -0.25 2.73 0.88; O -2.45 -1.07 -1.27; In 0.63 -1.39 2.60; O 1.63 2.03 1.54; O 0.00 -2.92 1.09; O 0.32 2.91 -1.24; O 0.55 -2.69 -1.66; In 1.90 -2.65 -0.12; O -0.56 0.67 -3.16; O 2.71 0.69 -1.83", "its_own_atoms'_wavenumbers_cm⁻¹": [265, 204, 113], "formation_energy_eV": {"r²SCAN": -0.46, "HSE06": -0.33, "DD-PBE0": -0.61, "HISS": -1.0, "HSE06, relaxed": -0.34}, "of_which_the_images'_correction_in_r²SCAN_eV": 0.07, "to_add_for_a_free_energy_eV": {"against": "1 bar of Cl₂", "100 °C": 0.34}}], "note_on_the_runs": "A run of rough relaxations has up to four, with the time of all and the steps of the longest.", "run_times": ["rough r²SCAN relaxations of a search, in our DFT code, 13 runs (180 to 181 atoms): 93 to 1,635 s each on 4 vCPUs (AMD EPYC, Intel Xeon).", "relaxations with a learned potential, and not DFT (181 atoms): 4 s on one shared H100.", "r²SCAN relaxation and single point, in our DFT code (181 atoms): 193 s on 8 vCPUs (AMD EPYC).", "single points in HSE06, DD-PBE0, HISS, with the search for lower states, in our DFT code (181 atoms): 58 s on one H100.", "HSE06 relaxation and single point, in our DFT code (181 atoms): 35 s on one H100.", "r²SCAN force constants by finite differences, in our DFT code, 2 runs (180 to 181 atoms): 316 to 1,536 s each on 8 vCPUs (AMD EPYC, Intel Xeon).", "the molecule Cl₂ in each method, with its modes, in our DFT code (2 atoms): 307 s on 8 vCPUs (Intel Xeon).", "rough r²SCAN relaxations of a search, in our DFT code (180 atoms): 38 s on 8 vCPUs (AMD EPYC).", "r²SCAN relaxation and single point, in our DFT code (180 atoms): 15 s on one H200.", "single points in HSE06, DD-PBE0, HISS, with the search for lower states, in our DFT code (180 atoms): 36 s on one H200.", "HSE06 relaxation and single point, in our DFT code (180 atoms): 24 s on one H200.", "single points in r²SCAN, HSE06, DD-PBE0, HISS, with the search for lower states, in our DFT code (180 atoms): 147 s on one H200.", "single points in HSE06, with the search for lower states, in our DFT code (180 atoms): 46 s on one H200."]}